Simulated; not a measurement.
{"formula": "NiIn2S4", "space_group": "Imma", "property": "infrared spectrum", "method": {"name": "r²SCAN, from the harmonic vibrations at Γ and the Born charges, with those charges from Berry phases, and with the electronic permittivity in PBEsol+U (U = 6.2 eV on Ni)", "program": "dft", "known_error": "In our tests of r²SCAN on 200 measured infrared and Raman lines of 41 crystals, half of the frequencies were within 1.6% and nine in ten within 7%, soft ones worst, but no intensity was compared with a measurement; none of those tests was on a magnet."}, "notes": ["By symmetry, the optical modes are 5Ag + 2B1g + 4B2g + 4B3g, seen in Raman spectra alone; 8B1u + 6B2u + 6B3u, seen in infrared spectra alone; and 4Au, seen in neither.", "Only a few kinds of bond are examined in naming a mode's motion, so it may also stretch others.", "The lines are at their harmonic, transverse frequencies. Stability away from Γ wasn't calculated. Intensities are areas, averaged over directions and for a mole of the formula as it's written. A relative one has the largest as 100, and is null where symmetry forbids the line. Brackets give the direction of the field that is absorbed. Only the main shares of the kinetic energy are given.", "The remaining notes are on the crystal's structure and ground state.", "r²SCAN can choose the wrong magnetic order, or give one to a crystal that really has none."], "caution": "Some of these results are doubtful; see the notes after them.", "values": {"infrared_active_lines": 20, "strongest_line_cm-1": 237, "its_intensity_km_per_mol": 489, "total_intensity_km_per_mol": 2364, "highest_polar_longitudinal_frequency_cm-1": 367, "lines": [{"frequency_cm-1": 63, "symmetry": "Au", "relative_intensity": null, "raman_active": false, "kinetic_energy": "In 83%"}, {"frequency_cm-1": 69, "symmetry": "B2u (∥ b)", "relative_intensity": 1, "raman_active": false, "kinetic_energy": "In 75%"}, {"frequency_cm-1": 78, "symmetry": "B2u (∥ b)", "relative_intensity": 0, "raman_active": false, "kinetic_energy": "In 82%, S 15%"}, {"frequency_cm-1": 84, "symmetry": "B1u (∥ c)", "relative_intensity": 3, "raman_active": false, "kinetic_energy": "In 70%, S 19%"}, {"frequency_cm-1": 85, "symmetry": "B3g", "relative_intensity": null, "raman_active": true, "kinetic_energy": "In 77%, S 23%"}, {"frequency_cm-1": 89, "symmetry": "B3u (∥ a)", "relative_intensity": 7, "raman_active": false, "kinetic_energy": "Ni 49%, In 27%, S 23%"}, {"frequency_cm-1": 94, "symmetry": "Ag", "relative_intensity": null, "raman_active": true, "kinetic_energy": "In 80%, S 20%"}, {"frequency_cm-1": 96, "symmetry": "B3u (∥ a)", "relative_intensity": 3, "raman_active": false, "kinetic_energy": "In 46%, Ni 31%, S 23%"}, {"frequency_cm-1": 99, "symmetry": "B2g", "relative_intensity": null, "raman_active": true, "kinetic_energy": "In 82%, S 18%"}, {"frequency_cm-1": 110, "symmetry": "B1u (∥ c)", "relative_intensity": 4, "raman_active": false, "kinetic_energy": "In 58%, Ni 35%"}, {"frequency_cm-1": 127, "symmetry": "Au", "relative_intensity": null, "raman_active": false, "kinetic_energy": "Ni 88%"}, {"frequency_cm-1": 175, "symmetry": "B1g", "relative_intensity": null, "raman_active": true, "kinetic_energy": "S 100%", "motion": "stretches Ni–S"}, {"frequency_cm-1": 183, "symmetry": "B2u (∥ b)", "relative_intensity": 1, "raman_active": false, "kinetic_energy": "Ni 69%, In 27%", "motion": "stretches Ni–S"}, {"frequency_cm-1": 186, "symmetry": "B1u (∥ c)", "relative_intensity": 0, "raman_active": false, "kinetic_energy": "Ni 56%, In 41%"}, {"frequency_cm-1": 188, "symmetry": "B2g", "relative_intensity": null, "raman_active": true, "kinetic_energy": "S 94%", "motion": "stretches Ni–S"}, {"frequency_cm-1": 192, "symmetry": "B3u (∥ a)", "relative_intensity": 5, "raman_active": false, "kinetic_energy": "In 48%, Ni 45%"}, {"frequency_cm-1": 196, "symmetry": "B1g", "relative_intensity": null, "raman_active": true, "kinetic_energy": "S 100%", "motion": "stretches In–S"}, {"frequency_cm-1": 200, "symmetry": "B3g", "relative_intensity": null, "raman_active": true, "kinetic_energy": "S 99%", "motion": "stretches In–S"}, {"frequency_cm-1": 204, "symmetry": "Ag", "relative_intensity": null, "raman_active": true, "kinetic_energy": "S 97%"}, {"frequency_cm-1": 206, "symmetry": "B1u (∥ c)", "relative_intensity": 4, "raman_active": false, "kinetic_energy": "Ni 61%, In 38%"}, {"frequency_cm-1": 216, "symmetry": "Au", "relative_intensity": null, "raman_active": false, "kinetic_energy": "S 89%", "motion": "stretches Ni–S"}, {"frequency_cm-1": 233, "symmetry": "B3u (∥ a)", "relative_intensity": 30, "raman_active": false, "kinetic_energy": "S 61%, Ni 34%", "motion": "stretches Ni–S"}, {"frequency_cm-1": 237, "symmetry": "B3u (∥ a)", "relative_intensity": 25, "raman_active": false, "kinetic_energy": "S 67%, Ni 27%", "motion": "stretches Ni–S"}, {"frequency_cm-1": 237, "symmetry": "B2u (∥ b)", "relative_intensity": 100, "raman_active": false, "kinetic_energy": "S 74%, In 25%", "motion": "stretches In–S"}, {"frequency_cm-1": 241, "symmetry": "B1u (∥ c)", "relative_intensity": 82, "raman_active": false, "kinetic_energy": "S 61%, Ni 20%, In 19%", "motion": "stretches Ni–S"}, {"frequency_cm-1": 242, "symmetry": "B2g", "relative_intensity": null, "raman_active": true, "kinetic_energy": "S 95%"}, {"frequency_cm-1": 248, "symmetry": "B2u (∥ b)", "relative_intensity": 37, "raman_active": false, "kinetic_energy": "S 76%, In 23%", "motion": "stretches In–S"}, {"frequency_cm-1": 256, "symmetry": "Ag", "relative_intensity": null, "raman_active": true, "kinetic_energy": "S 90%", "motion": "stretches In–S"}, {"frequency_cm-1": 262, "symmetry": "B3g", "relative_intensity": null, "raman_active": true, "kinetic_energy": "S 84%, In 16%", "motion": "stretches In–S"}, {"frequency_cm-1": 278, "symmetry": "B1u (∥ c)", "relative_intensity": 3, "raman_active": false, "kinetic_energy": "S 92%"}, {"frequency_cm-1": 284, "symmetry": "Au", "relative_intensity": null, "raman_active": false, "kinetic_energy": "S 92%", "motion": "stretches In–S"}, {"frequency_cm-1": 302, "symmetry": "B2g", "relative_intensity": null, "raman_active": true, "kinetic_energy": "S 92%", "motion": "stretches In–S"}, {"frequency_cm-1": 303, "symmetry": "Ag", "relative_intensity": null, "raman_active": true, "kinetic_energy": "S 93%", "motion": "stretches In–S"}, {"frequency_cm-1": 308, "symmetry": "B3u (∥ a)", "relative_intensity": 87, "raman_active": false, "kinetic_energy": "S 89%", "motion": "stretches In–S"}, {"frequency_cm-1": 310, "symmetry": "B1u (∥ c)", "relative_intensity": 62, "raman_active": false, "kinetic_energy": "S 90%", "motion": "stretches In–S"}, {"frequency_cm-1": 315, "symmetry": "B2u (∥ b)", "relative_intensity": 29, "raman_active": false, "kinetic_energy": "S 87%", "motion": "stretches In–S"}, {"frequency_cm-1": 321, "symmetry": "B3g", "relative_intensity": null, "raman_active": true, "kinetic_energy": "S 94%", "motion": "stretches In–S"}, {"frequency_cm-1": 367, "symmetry": "B1u (∥ c)", "relative_intensity": 0, "raman_active": false, "kinetic_energy": "S 96%", "motion": "stretches In–S"}, {"frequency_cm-1": 370, "symmetry": "Ag", "relative_intensity": null, "raman_active": true, "kinetic_energy": "S 99%", "motion": "stretches In–S"}]}, "structure": {"cell": {"a": 7.426, "b": 7.523, "c": 10.489}, "sites": [["Ni", "4c", 0.25, 0.25, 0.25], ["In", "4a", 0, 0, 0], ["In", "4e", 0, 0.25, 0.6332], ["S", "8h", 0, 0.0349, 0.2458], ["S", "8i", 0.2407, 0.25, 0.018]], "relaxed_in": "r²SCAN", "starting_structure": "a calculated one from the Materials Project"}, "ground_state": {"method": "r²SCAN", "program": "dft", "energy_above_hull_meV_per_atom": 0, "magnetic_order": "antiferromagnetic"}, "notes_on_the_results": {"notes": ["HSE06 gave no electronic permittivity. The response to a field didn't converge with the k-points of our usual mesh, and no finer one was run. So PBEsol stood in for HSE06, with a U of 6.2 eV on Ni. In our tests PBEsol+U's value was 8 to 34% above HSE06's in seven magnets, and 81% in one with a narrow gap, so it doesn't compare well with another crystal's in HSE06.", "The second strongest line, at 308 cm⁻¹, is 87% as strong as the strongest, so a small error could make them change places.", "The Born charges, as means over directions and each element's atoms, are 1.42 for Ni, 3.40 for In and −2.05 for S. A line's dipole needn't follow from the mean Born charges, since their principal values run from −3.00 to −1.45 for S.", "The remaining notes are on the crystal's structure and ground state.", "Without a U, the gap in r²SCAN of a compound with moments on an open d shell can be several times too narrow."]}, "run_times": {"this_property": ["r²SCAN finite-difference Γ-point phonons with their ground state (28 atoms, 36 k-points, spin-polarised): 7.6 min on 16 vCPUs (Intel Xeon).", "r²SCAN single point with Berry-phase polarisation, 16 runs (28 atoms, 100 k-points, spin-polarised): 22 s to 2.6 min each on 16 vCPUs, summing to 28 min.", "HSE06 single point (28 atoms, 3×3×3 k-mesh, spin-polarised): 1.7 min on 16 vCPUs (Intel Xeon).", "HSE06 DFPT permittivity and Born charges with their ground state (28 atoms, 3×3×3 k-mesh, spin-polarised): 7.1 h on 32 vCPUs (AMD EPYC).", "PBEsol+U single point (28 atoms, 3×3×3 k-mesh, spin-polarised): 20 s on 4 vCPUs (AMD EPYC).", "PBEsol+U single point (28 atoms, 72 k-points, spin-polarised): 25 s on 16 vCPUs (Intel Xeon).", "PBEsol+U single point with band energies, 2 runs (28 atoms, 72 k-points, spin-polarised): 14 s (bands at 4 k-points) and 2.4 min (bands at 72 k-points) on 16 vCPUs (AMD EPYC).", "PBEsol+U DFPT permittivity and Born charges with their ground state (28 atoms, 36 k-points, 100-point k-mesh for the density and further k-points of its own for the field's response, spin-polarised): 97 s on 32 vCPUs (AMD EPYC).", "Together these used 239 vCPU-hours."]}}